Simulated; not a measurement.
{"formula": "BaAuZn11", "space_group": "C2/m", "property": "Mössbauer parameters", "of": {"nucleus": "197Au"}, "method": {"name": "r²SCAN", "program": "dft", "known_error": "Those of linear gold(I) were 11 to 38% too small, and those of square-planar gold(III) up to 1.9 mm/s off, most of all where the measured one is near zero."}, "notes": ["Spin–orbit coupling is left out, which can move the gradients at and beside Au. In our tests it moved some heavy elements' by next to nothing, and Bi's in Bi₂Se₃ by over half.", "The line was fitted to shifts from −1.47 to +2.45 mm/s, so one outside that range may be further off."], "structure": {"cell": {"a": 5.142, "b": 13.23, "c": 6.965, "beta": 111.04}, "sites": [["Ba", "2a", 0, 0, 0], ["Au", "2d", 0, 0.5, 0.5], ["Zn", "2c", 0, 0, 0.5], ["Zn", "4e", 0.25, 0.25, 0], ["Zn", "8j", 0.1199, 0.3751, 0.2425], ["Zn", "8j", 0.1659, 0.1802, 0.3586]], "relaxed_in": "r²SCAN", "starting_structure": "a calculated one from the Alexandria database"}, "values": {"sites": {"Au": {"isomer_shift_mm_per_s": null, "quadrupole_splitting_mm_per_s": -0.42, "Vzz_1e21_V_per_m2": -3.96, "asymmetry": 0.05, "Vzz_axis": "along a (towards a neighbouring Zn)"}}}, "ground_state": {"method": "r²SCAN", "program": "dft", "energy_above_hull_meV_per_atom": 113, "magnetic_order": "none"}, "notes_on_the_results": {"notes": ["The parameters are for atoms at rest. Velocities are for the γ ray of 77.3 keV. The splitting has the sign of eQVzz, for the ground level's tabulated quadrupole moment Q of +547 mb (Stone, IAEA, INDC(NDS)-0833, 2021).", "At Au the isomer shift comes out as +3.07 mm/s.", "At Au, a coarser mesh of k-points changes the quadrupole splitting by 0.02 mm/s.", "By Löwdin's projections in the DFT code, Au's d orbitals hold 9.75 electrons, and dxy + dx²−y² − (dxz + dyz)/2 − dz² is +0.02, with z along the axis of Vzz. These counts move charge from anions to cations, so they compare only between sites with like neighbours, and to about 0.03 electron. A positive imbalance makes Vzz more positive, but uneven p orbitals, which aren't counted, often outweigh it.", "The isomer shift is against a source in Pt, from the density at the nucleus by a straight line that is fitted to the measured shifts of 12 sites. It misses those by nearly a fifth of their range, so the shift isn't given as a value."]}, "run_times": {"this_property": ["r²SCAN single point with electric field gradients (13 atoms, 900 k-points): 3.0 min on 4 vCPUs (Intel Xeon).", "r²SCAN single point with electric field gradients on a coarser k-mesh as a check (13 atoms, 384 k-points): 82 s on 4 vCPUs (Intel Xeon).", "r²SCAN single point (13 atoms, 384 k-points): 32 s on 16 vCPUs (Intel Xeon).", "Together these used 26 vCPU-minutes."]}}